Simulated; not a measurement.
{"formula": "LiF", "space_group": "Fm-3m", "property": "sound speeds, the Debye temperature, and rough estimates of the thermal conductivity", "method": {"name": "Christoffel's equation for sound, starting from the crystal as relaxed in r²SCAN+rVV10", "program": "dft", "run_in": "r²SCAN+rVV10", "by_quantity": ["Debye temperature, longitudinal speed of sound, transverse speed of sound: r²SCAN+rVV10, from the elastic constants"], "in_general": "The elastic constants, from strained cells in the ground state's own method, give the speeds and the Debye temperature. Cahill's model gives the conductivity of a glass, and Slack's formula a rough one for the crystal, with no scattering calculated and the anharmonicity guessed from Poisson's ratio. In our test on 51 measured crystals, with r²SCAN's elastic constants, Slack's was typically off by a factor of 2.6, either way. The ground state's own program gives the stresses. Our own scripts fit the elastic constants to them, and apply the published formulas."}, "structure": {"cell": {"a": 3.974}, "sites": [["Li", "4a", 0, 0, 0], ["F", "4b", 0.5, 0.5, 0.5]], "relaxed_in": "r²SCAN+rVV10", "starting_structure": "a measured one from the Crystallography Open Database"}, "values": {"longitudinal_sound_speed_of_a_polycrystal_in_km/s": 7.65, "shear_sound_speed_of_a_polycrystal_in_km/s": 4.68, "Debye_mean_of_the_sound_speeds_in_km/s": 5.16, "highest_sound_speed_in_any_direction_in_km/s": 7.9, "lowest_sound_speed_in_any_direction_in_km/s": 4.27, "acoustic_impedance_of_a_polycrystal_in_MRayl": 21.0, "Debye_temperature_from_the_elastic_constants_in_K": 773, "least_lattice_thermal_conductivity_at_300_K_by_Cahill's_model_in_W/(m_K)": 1.71, "lattice_thermal_conductivity_at_300_K_by_Slack's_formula_in_W/(m_K)": 49.9}, "notes_on_the_results": {"notes": ["Sound, from the elastic constants by the DFT code's r²SCAN+rVV10: in a polycrystal 7.65 km/s lengthwise and 4.68 in shear, from a bulk modulus of 80.2 GPa, a shear modulus of 60.2 GPa and a density of 2.75 g/cm³. Its acoustic impedance is 21.0 MRayl.", "The three waves' speeds in km/s are 7.31, 4.98 and 4.98 along a. Over all directions they range from 4.27 to 7.90.", "Debye temperature: 773 K, from a mean speed of 5.16 km/s, which is over the single crystal's directions and weights the slowest waves most.", "Cahill's model gives 1.71 W/(m K) at 300 K for the conductivity that its lattice would have as a glass, which is roughly the least that it could have.", "Slack's formula gives 50 W/(m K) at 300 K, for 2 atoms in the primitive cell and a Grüneisen parameter of 1.28, which is only guessed from Poisson's ratio, 0.20. No scattering of phonons was calculated."]}, "run_times": {"this_calculation": ["r²SCAN+rVV10 relaxation in a fixed cell for the elastic constants, 2 runs (2 atoms, 10×10×10 k-mesh, 1 step): 3 s each on 4 vCPUs (Intel Xeon)."]}}